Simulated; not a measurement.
{"formula": "Ag2Zn5", "space_group": "R-3m", "property": "orbital make-up of the electronic states", "method": {"name": "r²SCAN, with Löwdin's projections of the states", "program": "our DFT code", "known_error": "In our tests on 61 crystals, our DFT code and VASP agreed within 0.05 eV on a centre and 1 point on a share nine times in ten, but another choice of orbitals often changes a share by 10 to 60% of itself, and typically moves a centre by 0.1 eV, or by 0.3 for an early metal's d and 0.7 for a metal's p."}, "notes": ["Our DFT code projects the states on free atoms' orbitals, made orthogonal by Löwdin's method, and our own script averages over energy, so counts and shares are approximate.", "A shell's centre is the mean energy of the middle 80% of its filled states, over all its element's atoms, and its marks are the means around their 10% and 90% points. Its count includes its share of the bonds, so a formally empty shell has one too.", "In our tests against measurement (in arXiv:1505.05245 and arXiv:2007.11150), r²SCAN put the d states of Zn and Cd 1.6 to 3.2 eV too high.", "Energies are from the Fermi level, and states are counted down to −12 eV, or −17 for Zn 3d. A shell may have gaps between its marks, so its centre is a mean and needn't be a level. Weight in a distant band can pull a mark far out, and the centre too.", "Densities of states are of both spins, and are converged to about 5%, except beside narrow peaks and in dips. Those at the Fermi level are averaged over about 0.1 eV, so beside a steep edge they take in its tail."], "caution": "Some of these results are doubtful; see the notes after them.", "values": {"filled_shells": {"Ag 4d": {"electrons_per_atom": 9.9, "centre_eV": -5.62, "lower_mark_eV": -7.2, "upper_mark_eV": -4.4}, "Zn 3d": {"electrons_per_atom": 10.0, "centre_eV": -8.08, "lower_mark_eV": -8.6, "upper_mark_eV": -7.4}}, "states_at_the_fermi_level_per_eV_per_atom": 0.2, "mean_states_per_eV_per_atom_in_ranges_from_the_fermi_level": {"−1.5 to 0 eV": 0.22, "−0.3 to 0 eV": 0.2, "0 to 0.3 eV": 0.22, "0 to 1.5 eV": 0.26}, "shares_at_the_fermi_level_percent": {"Ag 4d": 4, "Zn 3d": 2, "the rest": 95}, "states_at_the_fermi_level_per_eV_per_atom_of_its_element": {"Ag 4d": 0.026, "Zn 3d": 0.004}}, "structure": {"cell": {"a": 4.381, "c": 18.997}, "sites": [["Ag", "6c", 0, 0, 0.1368], ["Zn", "3a", 0, 0, 0], ["Zn", "6c", 0, 0, 0.2828], ["Zn", "6c", 0, 0, 0.4259]], "relaxed_in": "r²SCAN", "starting_structure": "a calculated one from the Alexandria database"}, "ground_state": {"method": "r²SCAN", "program": "our DFT code", "energy_above_hull_meV_per_atom": 70, "magnetic_order": "none"}, "notes_on_the_results": {"notes": ["Within 1.5 eV of the Fermi level the density of states, per eV and atom and averaged over about 0.1 eV, is highest (0.34) at +1.45 eV. Within 1.5 eV of the Fermi level it is lowest (0.20) at the Fermi level.", "The rest of the states lies in shells that aren't named, such as most elements' outer s, or in no orbital, as between the atoms. At the Fermi level it is so large that the named shells are a poor description. Most metals' empty p shells aren't projected on, so their neighbours' counts and shares take in part of that weight.", "The remaining notes are on the crystal's structure and ground state.", "Another structure of this formula, one from Alexandria in space group C2/m, lies 35 meV per atom below the crystal."]}, "run_times": {"this_property": ["Our DFT code, r²SCAN single point with density of states (7 atoms, 10×10×10 k-mesh, 18×18×18 k-mesh for the density of states): 20 s on 16 vCPUs (Intel Xeon)."]}}